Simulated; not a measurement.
{"formula": "Ba4Nb2O9", "space_group": "P-3m1", "property": "effective masses", "method": {"name": "r²SCAN without spin–orbit coupling or phonons, as the bare bands' conductivity masses, averaged over each edge's carriers at 300 K", "program": "The DFT code and BoltzTraP2 26.3.1", "known_error": "We have no test on bands as narrow as its holes', whose masses depend strongly on the functional, and whose real carriers often hop as small polarons, while in our tests the electrons' masses of 12 semiconductors were 8% off HSE06's."}, "notes": ["A carrier's mass is the harmonic mean over directions.", "The distance to the next band is the least at one k-point, among the states within 0.1 eV of the edge.", "The remaining notes are on the crystal's structure and ground state.", "In a wide-gap oxide of Ti, V, Nb, Ta, Mo or W, the gap in r²SCAN is typically 0 to 15% below the measured edge of absorption, by our tests."], "caution": "The crystal's structure or ground state is in some doubt; see the notes after the results.", "values": {"electron_mass_mₑ": 0.85, "electron_masses_by_direction_mₑ": {"in the ab plane": 0.86, "along c": 0.85}, "electron_density_of_states_mass_mₑ": 3.1, "effective_density_of_conduction_states_at_300_K_per_cm3": 1.4e+20, "conduction_bottom_at": "L", "distance_to_the_next_conduction_band_eV": 0.0, "hole_mass_mₑ": 3.3, "hole_masses_by_direction_mₑ": {"in the ab plane": 2.3, "along c": 27}, "hole_density_of_states_mass_mₑ": 4.3, "effective_density_of_valence_states_at_300_K_per_cm3": 2.3e+20, "valence_top_at": "A", "distance_to_the_next_valence_band_eV": 0.04}, "structure": {"cell": {"a": 5.941, "c": 8.32}, "sites": [["Ba", "1a", 0, 0, 0], ["Ba", "1b", 0, 0, 0.5], ["Ba", "2d", "1/3", "2/3", 0.2539], ["Nb", "2d", "1/3", "2/3", 0.8375], ["O", "3e", 0.5, 0, 0], ["O", "6i", 0.1747, 0.8253, 0.7251]], "relaxed_in": "r²SCAN", "starting_structure": "a calculated one from the Materials Project"}, "ground_state": {"method": "r²SCAN", "program": "dft", "energy_above_hull_meV_per_atom": 26, "magnetic_order": "none"}, "notes_on_the_results": {"notes": ["The remaining notes are on the crystal's structure and ground state.", "The crystal lies 26 meV per atom above another structure of this formula, one from the Materials Project in space group P6_3/m."]}, "run_times": {"this_property": ["r²SCAN single point with band energies (15 atoms, 36 k-points, bands at 31 k-points): 8 s on 4 vCPUs (AMD EPYC).", "r²SCAN single point with band energies, 4 runs (15 atoms, 36 k-points): from 12 s (bands at 202 k-points) to 18 s (bands at 320 k-points) on 16 vCPUs (AMD EPYC), summing to 63 s.", "BoltzTraP2, band interpolation and Boltzmann transport (15 atoms, 9 bands, 450 irreducible k-points): 6 s on 4 vCPUs (AMD EPYC).", "Together these used 18 vCPU-minutes."]}}